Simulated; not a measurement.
{"formula": "CaAg4In6", "space_group": "I-42m", "property": "electric field gradients and quadrupole couplings", "method": {"name": "r²SCAN", "program": "dft", "known_error": "In our tests on 74 crystals, 83 quadrupole couplings of various elements lay typically 10% from the measured ones, and within 25% four times in five, though small ones can be far off."}, "notes": ["The gradients are for atoms at rest. Vzz is the tensor's principal value of largest size. A coupling is the size of eQVzz/h, for the isotope's tabulated quadrupole moment Q (Stone, IAEA, INDC(NDS)-0833, 2021). A site's number counts its element's sites in the structure's order.", "Spin–orbit coupling is left out, which can move the gradients at and beside In. In our tests it moved some heavy elements' by next to nothing, and Bi's in Bi₂Se₃ by over half."], "caution": "Some of these results are doubtful; see the notes after them.", "structure": {"cell": {"a": 7.191, "c": 10.266}, "sites": [["Ca", "2a", 0, 0, 0], ["Ag", "8i", 0.1752, 0.1752, 0.4272], ["In", "4c", 0, 0.5, 0], ["In", "8i", 0.1802, 0.1802, 0.7084]], "relaxed_in": "r²SCAN", "starting_structure": "a calculated one from the Alexandria database"}, "values": {"sites": {"Ca": {"Vzz_1e21_V_per_m2": 1.3, "asymmetry": 0.0, "isotope": "43Ca", "quadrupole_coupling_size_MHz": 1.28, "highest_NQR_line_MHz": 0.274}, "Ag": {"Vzz_1e21_V_per_m2": -2.34, "asymmetry": 0.89}, "In1": {"Vzz_1e21_V_per_m2": 17.1, "asymmetry": 0.43, "Vzz_axis": "along c", "isotope": "115In", "quadrupole_coupling_size_MHz": 320, "highest_NQR_line_MHz": 52.5}, "In2": {"Vzz_1e21_V_per_m2": -15.4, "asymmetry": 0.36, "Vzz_axis": "towards a neighbouring Ag", "isotope": "115In", "quadrupole_coupling_size_MHz": 288, "highest_NQR_line_MHz": 47.5}}}, "ground_state": {"method": "r²SCAN", "program": "dft", "energy_above_hull_meV_per_atom": 98, "magnetic_order": "none"}, "notes_on_the_results": {"notes": ["By Löwdin's projections, In1's p orbital along the axis of Vzz holds 0.55 electrons, and the two across it 0.86 each on average; In2's p orbital along the axis of Vzz holds 0.89 electrons, and the two across it 0.62 each on average. These counts move charge from anions to cations, so they compare only between sites with like neighbours, and to about 0.03 electron. In our tests such counts followed large changes of a gradient, but not always those of about 10%.", "At Ca and Ag, a coarser mesh of k-points may change the gradient by up to a quarter, or by 0.04 × 10²¹ V/m² where it is small.", "Where the asymmetry is near 1, Vzz's sign and axis say little."]}, "run_times": {"this_property": ["r²SCAN single point with electric field gradients (11 atoms, 9×9×9 k-mesh): 22 s on 16 vCPUs (Intel Xeon).", "r²SCAN single point with electric field gradients (11 atoms, 7×7×7 k-mesh): 33 s on 4 vCPUs (Intel Xeon).", "r²SCAN single point (11 atoms, 7×7×7 k-mesh): 45 s on 4 vCPUs (Intel Xeon).", "Together these used 11 vCPU-minutes."]}}